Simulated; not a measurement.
{"formula": "K3Hg4F12", "space_group": "Im-3", "property": "optical response and colour of a metal", "method": {"name": "r²SCAN", "program": "dft", "known_error": "In our tests on 21 metals, its reflectance near 633 nm missed the measured one by 4 percentage points in the median, but by 19 to 28 in copper, TiN and AuAl₂, and in an earlier test by 38 in VN."}, "notes": ["The spectrum is that of independent particles, without local fields or spin–orbit coupling. The free electrons' damping isn't calculated, but taken as 0.1 eV. The transitions between bands are smeared by 0.1 eV, and their lifetimes, which would smooth peaks and dips, are left out.", "A reflectance is a flat surface's at normal incidence, and the colour is that of its mirror reflection in daylight. They and ε are means over polarisations. The film is free-standing and has that mean ε, and the sunlight is AM1.5G. The sphere is far smaller than the wavelength, and a value for a range is a mean over photon energy.", "The lowest plasmon is taken as the first energy at which ε₁ rises through zero with an ε₂ under 2, or under 5 if that zero is sharp. The strongest peak of energy loss can lie far higher."], "caution": "The crystal's structure or ground state is in some doubt; see the notes after the results.", "structure": {"cell": {"a": 8.811}, "sites": [["K", "6b", 0, 0.5, 0.5], ["Hg", "8c", 0.25, 0.25, 0.25], ["F", "24g", 0, 0.231, 0.2975]], "relaxed_in": "r²SCAN", "starting_structure": "a calculated one from the Alexandria database"}, "values": {"unscreened_plasma_energy_of_free_electrons_eV": 1.87, "lowest_plasmon_eV": 1.23, "interband_onset_eV": null, "width_of_clear_window_above_plasmon_eV": 3.02, "reflectance_percent": {"450 nm": 4, "550 nm": 4, "633 nm": 2, "650 nm": 2}, "permittivity_at_633_nm": {"ε1": 1.8, "ε2": 0.07}, "interband_ε2": {"0.5 eV": 0.95, "0.75 eV": 0.25, "1 eV": 0.1, "1.25 eV": 0.05, "1.5 eV": 0.03, "2 eV": 0.03, "3 eV": 0.02, "5 eV": 2.8}, "colour_CIELAB": {"L*": 22, "a*": -7, "b*": 0, "C*": 7}, "sunlight_absorbed_by_an_opaque_piece_percent": 79, "daylight_through_a_10_nm_film_percent": 97, "absorption_of_a_small_sphere_in_water_um2_per_um3": {"400 to 700 nm": 1.6, "700 to 1350 nm": 3.8}, "mean_interband_ε2_from_800_to_2500_nm": 0.19}, "ground_state": {"method": "r²SCAN", "program": "dft", "energy_above_hull_meV_per_atom": 17, "magnetic_order": "none"}, "notes_on_the_results": {"notes": ["With the transitions between bands, the lowest plasmon lies at 1.23 eV, where the mean ε₁ rises through zero and ε₂, with the free electrons' part, is 0.24.", "Up to 8 eV, the mean ε₂ of the transitions between bands has local peaks of 0.40 at 2.4 eV, 2.9 at 5.1 eV and 1.7 at 6.2 eV. It is already over 1 at 0.3 eV, the lowest energy that is looked at, so no onset is given. But it falls under 1 higher up. Counting only energies below 5 eV, it stays there longest from 0.50 eV, and that stretch ends at 4.26 eV. It stays under 1 from the plasmon up to 4.26 eV, which is a clear window of 3.02 eV.", "Between 0.5 and 5 eV, a small sphere of it in water absorbs with its most prominent peak at 0.82 eV, where its cross-section for each volume is 106 μm² per μm³ and ε is −3.4 + 0.81i. The sphere's plasmon needs ε₁ near −3.5 and a small ε₂.", "The remaining notes are on the crystal's structure and ground state.", "By the formula's charges, there are holes on its Hg or its anions, which r²SCAN may spread too far. So the real crystal may have moments or a gap, as most other salts with such holes do in our calculations."]}, "run_times": {"this_property": ["r²SCAN single point with independent-particle optics (19 atoms, 6×6×6 k-mesh, 196 bands, k·p interpolation between the k-points): 89 s on 4 vCPUs (Intel Xeon)."]}}